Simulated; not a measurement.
{"what": "The passage of one Pt atom through graphene with a single C vacancy.", "series": ["Metals through graphene with a single C vacancy (the metal changes)", "Pt through graphene with a single C vacancy, under biaxial tension (the strain changes)", "Pt through openings in graphene (the opening changes)"], "method": "Plane-wave PAW DFT in our DFT code, with a smooth cutoff about 570 eV, Gaussian smearing of 0.05 eV, a dipole correction and a search for lower electronic states at each minimum and top. Structures, and every value that names no other method, are from r²SCAN+rVV10 on a shifted 2×2 k-mesh, at its own lattice constant. The values of HSE06+rVV10, rev-vdW-DF2, RPBE are single points at those structures, and not their own minima or saddles. HSE06's rVV10 has our DFT code's own fitted damping. RPBE has no dispersion. Each value under energies includes the change that r²SCAN+rVV10 gave on a shifted 4×4 k-mesh. The periodic cell is neutral, with one guest, and the sheet free-standing, with no substrate, metal film or field. Energies are static, with no zero-point or thermal terms, and with collinear spin and no spin–orbit coupling.", "search": "The learned potential PET-MAD-S 1.6 proposed the structures: it dropped the atom on up to ten spots of each face (or of one, where they're alike) and put it at 16 random places in the sheet, all within 2.3 Å of the defect's middle, and relaxed 12 ways through, of which 2 had their minima relaxed in DFT. The minima and tops given here were then relaxed in r²SCAN+rVV10, with every atom free and the cell fixed, the tops by a climbing elastic band. The atom was also dropped into the widest channel in r²SCAN+rVV10 itself. The path is the lowest over all those hops, which may be joined through copies by symmetry. Hops that looked far lower than the highest weren't climbed. No path was tried on which the atom stays behind in place of one of the sheet's, so a lower route may exist.", "lab_check": "The barriers are unchecked, as we found no measured one for a metal's passage through a known opening. Against related measurements, mostly on supported sheets or bulk crystals, r²SCAN+rVV10 missed two of our marks. Taking a top under the free atom's energy plus 0.3 eV as passable, it gave 4 of 5 reported outcomes (3 of them inferred with DFT's help), but not the only one that was blocked, Au at bilayer silica. For K on graphene it gave a binding 46% (0.46 eV) stronger, and a height just over 7% lower, than those on graphite, against marks of 25% and 7%. It met our marks on 6 bond lengths in graphene's holes (1.2% off on average; 4 are EXAFS fits of N-doped carbon powders) and on adatoms' sites and magnetism (5 of 6 right, but not Co's site).", "known_errors": "The search can miss a lower path or minimum. A second one, with other random starts and twice the effort, moved 5 of 58 random cases' barriers by over 0.1 eV: one down by 0.4 eV (53%), and four up by 8 to 14%. Another learned potential led DFT to a barrier over 0.1 eV lower in 2 of 27 (by 4 to 5%), and to such a deeper minimum in 1 of 28 (by 7% of its binding). Cells about twice as large moved 10 barriers by 0.05 eV on average (1.5% of their mean, but 45% of the smallest), and their binding energies by up to 7%, though the cases that depend most on the k-mesh weren't among them. In 4 cases VASP, on the same structures, differed by up to 0.02 eV in the barrier (at most 8%) and up to 0.13 eV in the binding energy (29% of that one).", "definitions": "A minimum counts if the guest has pulled none of the sheet's atoms from its place and lies within 3.1 Å of the defect's axis, or else only where no other was found. A landing is the lowest such one that an atom dropped from that side relaxed into, which can lie within the sheet, or at which the proposed paths stopped at over 0.5 Å from the middle on that side, if the way from there has the same top. A barrier is the path's top over that landing, so it leaves out the energy to get away again afterwards. The binding energy is the free atom's and the empty sheet's, less that of the deepest minimum that counts, which needn't lie on the path. A height is over the sheet's middle plane, as that lies about the atom. The solid metal is fcc Pt.", "empty_sheet": {"cell": "C71", "unstrained_lattice_constant_A": 2.455, "faces_are_alike": true, "widest_straight_channel_radius_to_the_nuclei_A": 1.4, "buckling_A": 0.01, "cell_moment_muB": {"r²SCAN+rVV10": 2.0, "HSE06+rVV10": 2.0, "rev-vdW-DF2": 1.87, "RPBE": 1.96}, "work_function_of_the_upper_face_eV": 4.51, "about": "This is the lowest form that was found from starts near the plain cut. One whose atoms have hopped to other sites could be lower.", "largest_move_as_the_opening_relaxed_A": 0.2}, "free_atom_moment_muB": {"r²SCAN+rVV10": 2.0, "HSE06+rVV10": 2.0, "rev-vdW-DF2": 2.0, "RPBE": 2.0}, "outcome": "In r²SCAN+rVV10 the opening holds the atom 5.8 eV more tightly than the perfect sheet does, so getting away costs more than passing.", "energies": {"barrier_from_above_eV": {"r²SCAN+rVV10": 3.18, "HSE06+rVV10": 3.33, "rev-vdW-DF2": 3.23, "RPBE": 3.35}, "binding_energy_eV": {"r²SCAN+rVV10": 7.5, "HSE06+rVV10": 7.34, "rev-vdW-DF2": 7.41, "RPBE": 6.43}, "top_over_the_free_atom_eV": {"r²SCAN+rVV10": -4.31, "HSE06+rVV10": -4.0, "rev-vdW-DF2": -4.18, "RPBE": -3.08}, "deepest_minimum_over_the_solid_metal_eV": {"r²SCAN+rVV10": -1.39}, "top_over_the_solid_metal_eV": {"r²SCAN+rVV10": 1.8}, "deepest_minimum_over_an_adatom_on_the_perfect_sheet_eV": {"r²SCAN+rVV10": -5.75, "HSE06+rVV10": -5.74, "rev-vdW-DF2": -5.55, "RPBE": -5.34}, "top_over_an_adatom_on_the_perfect_sheet_eV": {"r²SCAN+rVV10": -2.56, "HSE06+rVV10": -2.41, "rev-vdW-DF2": -2.33, "RPBE": -1.99}}, "agreement": {"barrier_from_above": "The 4 functionals span 0.17 eV (5% of r²SCAN+rVV10's value), and agree on the sign.", "binding_energy": "The 4 functionals span 1.07 eV (14% of r²SCAN+rVV10's value), and agree on the sign.", "top_over_the_free_atom": "The 4 functionals span 1.23 eV (29% of r²SCAN+rVV10's value), and agree on the sign."}, "rates": {"about": "log₁₀ of the passages a second of an atom at the upper landing, by Arrhenius's law with an assumed, and not calculated, attempt frequency of 10¹³ per second. It leaves out getting away on the far side, and the atom's leaving by easier ways.", "at_100_C": {"r²SCAN+rVV10": -29.9, "HSE06+rVV10": -32.0, "rev-vdW-DF2": -30.6, "RPBE": -32.2, "spread_in_decades": 2.3}, "at_400_C": {"r²SCAN+rVV10": -10.8, "HSE06+rVV10": -11.9, "rev-vdW-DF2": -11.2, "RPBE": -12.1, "spread_in_decades": 1.3}}, "landing_from_above": {"height_A": 1.3, "nearest_neighbours_A": {"C": [1.92, 1.92, 1.92]}, "guest_hirshfeld_moment_muB": 0.0, "guest_bader_charge_e": 0.3, "largest_move_of_a_sheet_atom_A": 0.66, "cell_moment_muB": {"r²SCAN+rVV10": 0.0, "HSE06+rVV10": 0.0, "rev-vdW-DF2": 0.0, "RPBE": 0.0}, "work_function_of_the_upper_face_eV": 3.99}, "top_of_the_path": {"height_A": -0.3, "nearest_neighbours_A": {"C": [1.81, 1.81, 1.83]}, "guest_hirshfeld_moment_muB": 0.0, "guest_bader_charge_e": 0.36, "largest_move_of_a_sheet_atom_A": 1.41, "cell_moment_muB": {"r²SCAN+rVV10": 0.0, "HSE06+rVV10": 0.0, "rev-vdW-DF2": 0.0, "RPBE": 0.0}, "work_function_of_the_upper_face_eV": 4.24, "energy_of_bending_the_sheet_alone_eV": 2.77}, "path": {"about": "From above to below, in r²SCAN+rVV10, without the finer mesh. Energies count from the landing from above, and the images' include the smearing's entropy.", "steps": [{"minimum_eV": 0.0, "height_A": 1.3, "nearest_neighbours_A": {"C": [1.92, 1.92, 1.92]}}, {"hop": "climbed", "top_eV": 3.18, "images_height_A": [1.3, 1.25, 1.16, 0.82, -0.3, -1.3], "images_eV": [0.0, 0.2, 0.66, 1.58, 3.18, 0.0], "images_cell_moment_muB": [0, 0, 0, 0, 0, 0]}, {"minimum_eV": 0.0, "height_A": -1.3, "nearest_neighbours_A": {"C": [1.92, 1.92, 1.92]}}], "crosses_this_far_from_the_axis_A": 0.1, "higher_paths_tops_eV": [4.29]}, "structures": {"about": "Cartesian positions in Å, from r²SCAN+rVV10, of the guest and of 24 of the sheet's atoms about its way.", "cell": [[14.728, 0.0, 0.0], [-7.364, 12.755, 0.0], [0.0, 0.0, 14.0]], "empty": ["C 1.19 -0.51 0.00", "C -1.14 1.99 0.00", "C 0.15 1.29 0.00", "C -1.18 3.46 0.00", "C 1.15 -1.98 0.00", "C 2.40 -2.75 0.00", "C 2.46 0.05 0.00", "C 3.68 -0.68 0.00", "C 1.28 2.10 0.00", "C 2.53 1.46 0.00", "C 0.02 4.21 0.00", "C 1.25 3.53 0.00", "C 3.66 -2.09 0.00", "C 3.73 2.15 0.00", "C -3.73 -0.74 0.00", "C -3.72 -2.15 0.00", "C -2.50 -2.86 0.00", "C -2.50 -0.04 0.00", "C -1.37 -0.79 0.00", "C -3.65 2.10 0.00", "C -2.43 1.38 0.00", "C 0.00 -4.21 0.00", "C -1.28 -2.15 0.00", "C -0.02 -2.79 0.00"], "landing_from_above": ["Pt 0.00 0.00 1.64", "C 1.37 -0.79 0.57", "C -1.25 2.16 0.30", "C 0.00 1.58 0.56", "C -1.24 3.57 0.07", "C 1.25 -2.16 0.31", "C 2.47 -2.85 0.07", "C 2.50 0.00 0.31", "C 3.71 -0.71 0.07", "C 1.25 2.16 0.31", "C 2.47 1.43 0.25", "C 0.00 4.26 0.01", "C 1.24 3.57 0.07", "C 3.69 -2.13 0.01", "C 3.68 2.13 0.06", "C -3.71 -0.71 0.07", "C -3.69 -2.13 0.02", "C -2.47 -2.85 0.08", "C -2.50 0.00 0.30", "C -1.37 -0.79 0.57", "C -3.68 2.13 0.06", "C -2.47 1.43 0.25", "C 0.00 -4.25 0.06", "C -1.25 -2.16 0.31", "C 0.00 -2.86 0.25"], "top_of_the_path": ["Pt 0.00 0.14 -0.73", "C 1.46 -0.86 -0.35", "C -1.28 2.26 -0.73", "C 0.00 1.89 -1.27", "C -1.25 3.61 -0.31", "C 1.28 -2.22 -0.16", "C 2.50 -2.89 0.03", "C 2.56 -0.01 -0.33", "C 3.75 -0.72 -0.08", "C 1.28 2.26 -0.72", "C 2.48 1.44 -0.48", "C 0.00 4.30 -0.20", "C 1.25 3.61 -0.30", "C 3.71 -2.14 0.06", "C 3.68 2.13 -0.19", "C -3.75 -0.72 -0.09", "C -3.71 -2.14 0.05", "C -2.50 -2.89 0.03", "C -2.56 -0.01 -0.34", "C -1.46 -0.86 -0.36", "C -3.68 2.13 -0.20", "C -2.48 1.44 -0.49", "C 0.00 -4.27 0.09", "C -1.28 -2.22 -0.17", "C 0.00 -2.87 -0.09"]}, "run_times": ["relaxation with r²SCAN+rVV10 in our DFT code (2 atoms): 4 s on 8 vCPUs (AMD EPYC).", "starting structures, relaxed by the learned potential PET-MAD-S 1.6 (71 atoms): 60 s on 4 vCPUs (AMD EPYC).", "r²SCAN+rVV10 relaxations in our DFT code, with searches for lower electronic states, 18 runs (71 to 72 atoms): 144 to 1,123 s each on 16 vCPUs (AMD EPYC, Intel Xeon).", "a search for resting places and paths, by the learned potential PET-MAD-S 1.6 (72 atoms): 888 s on 8 vCPUs (AMD EPYC).", "r²SCAN+rVV10 climbing elastic band in our DFT code, with a search for lower electronic states at its top, 3 runs (72 atoms): 713 to 976 s each on 16 vCPUs (Intel Xeon).", "single points in our DFT code, with searches for lower electronic states, by r²SCAN+rVV10, rev-vdW-DF2, RPBE, 4 runs (1 to 72 atoms): 229 to 815 s each on 16 vCPUs (AMD EPYC).", "HSE06+rVV10 single point in our DFT code, started from r²SCAN+rVV10's, with searches for lower electronic states, 4 runs (1 to 72 atoms): 29 to 45 s each on one H200.", "single points in our DFT code, with searches for lower electronic states, by r²SCAN+rVV10 (71 atoms): 239 s on 16 vCPUs (Intel Xeon).", "r²SCAN+rVV10 relaxation of the solid metal in our DFT code (1 atoms): 10 s on 8 vCPUs (AMD EPYC)."]}